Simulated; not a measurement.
{"formula": "Sr2Ir3PtGe4", "space_group": "P-4m2", "property": "optical response and colour of a metal", "method": {"name": "r²SCAN", "program": "dft", "known_error": "In our tests on 21 metals, its reflectance near 633 nm missed the measured one by 4 percentage points in the median, but by 19 to 28 in copper, TiN and AuAl₂, and in an earlier test by 38 in VN."}, "notes": ["The spectrum is that of independent particles, without local fields or spin–orbit coupling. The free electrons' damping isn't calculated, but taken as 0.1 eV. The transitions between bands are smeared by 0.1 eV, and their lifetimes, which would smooth peaks and dips, are left out.", "A reflectance is a flat surface's at normal incidence, and the colour is that of its mirror reflection in daylight. They and ε are means over polarisations. The film is free-standing and has that mean ε, and the sunlight is AM1.5G. The sphere is far smaller than the wavelength, and a value for a range is a mean over photon energy.", "The lowest plasmon is taken as the first energy at which ε₁ rises through zero with an ε₂ under 2, or under 5 if that zero is sharp. The strongest peak of energy loss can lie far higher. Over 8 eV ε₁ often grazes zero, so the plasmon can be many eV wide, and another zero could have counted. Its energy hasn't been tested against measurement."], "structure": {"cell": {"a": 4.269, "c": 10.386}, "sites": [["Sr", "2g", 0, 0.5, 0.2542], ["Ir", "1a", 0, 0, 0], ["Ir", "2g", 0, 0.5, 0.6249], ["Pt", "1b", 0.5, 0.5, 0], ["Ge", "1c", 0.5, 0.5, 0.5], ["Ge", "1d", 0, 0, 0.5], ["Ge", "2g", 0, 0.5, 0.8669]], "relaxed_in": "r²SCAN", "starting_structure": "a calculated one from the Alexandria database"}, "values": {"unscreened_plasma_energy_of_free_electrons_eV": 3.66, "least_unscreened_plasma_energy_over_polarisations_eV": 2.04, "polarisation_of_plasmon_and_onset": "across c", "lowest_plasmon_eV": 15.14, "interband_onset_eV": null, "reflectance_percent": {"450 nm": 48, "550 nm": 52, "633 nm": 59, "650 nm": 62}, "permittivity_at_633_nm": {"ε1": -6.3, "ε2": 11}, "interband_ε2": {"0.5 eV": 67, "0.75 eV": 49, "1 eV": 45, "1.25 eV": 41, "1.5 eV": 27, "2 eV": 11, "3 eV": 7.4, "5 eV": 5.9}, "plasmonic_quality_−ε1/ε2_at_633_nm": 0.57, "colour_CIELAB": {"L*": 78, "a*": 3, "b*": 4, "C*": 5}, "sunlight_absorbed_by_an_opaque_piece_percent": 38, "daylight_through_a_10_nm_film_percent": 35, "width_of_hyperbolic_range_eV": 0.0, "absorption_of_a_small_sphere_in_water_um2_per_um3": {"400 to 700 nm": 25, "700 to 1350 nm": 4.5}, "mean_interband_ε2_from_800_to_2500_nm": 45}, "ground_state": {"method": "r²SCAN", "program": "dft", "energy_above_hull_meV_per_atom": 78, "magnetic_order": "none"}, "notes_on_the_results": {"notes": ["The free electrons' plasma energy is 3.66 eV (4.2 across c and 2.0 along c). The plasmon is given for light polarised across c, where the crystal conducts best. That polarisation's ε₁ first rises through zero at 3.02 eV, but with an ε₂ of 7.6 that is too damped to count as a plasmon. The lowest zero that is sharp, or has little loss, is the plasmon at 15.14 eV.", "Up to 8 eV, the mean ε₂ of the transitions between bands has a local peak of 7.3 at 6.7 eV. For light polarised across c, the ε₂ of the transitions between bands is already over 1 at 0.3 eV, the lowest energy that is looked at, so no onset is given. A clear window, in which it stays under 1 just above the plasmon, is looked for only where the plasmon lies under 5 eV.", "At 633 nm, by axis, ε is −3.4 + 12i across c and −12 + 9.0i along c. Depending on the polarisation, it reflects 52% across c and 73% along c, a contrast of 21 points.", "The absorption of a small sphere of it in water has no strong, clear peak between 0.5 and 5 eV, but rises to 50 μm² per μm³ by 5 eV. The sphere's plasmon needs ε₁ near −3.5 and a small ε₂.", "From 0.3 eV, the lowest energy that is looked at, to 0.99 eV, ε₁ is negative for one polarisation and positive for another, and that is the widest of several such stretches. But to count as hyperbolic it has to be larger in size than ε₂ in both, and no such range is 0.05 eV wide. Within that stretch it comes nearest at 0.46 eV, where ε is −61 + 87i across c and 49 + 73i along c."]}, "run_times": {"this_property": ["r²SCAN single point with independent-particle optics (10 atoms, 294 k-points, 147-point k-mesh for the optics, 162 bands, k·p interpolation between the k-points): 2.4 min on 4 vCPUs (Intel Xeon)."]}}